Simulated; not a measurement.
{"formula": "EuGaTeO6", "space_group": "P312", "property": "effective masses", "method": {"name": "r²SCAN without spin–orbit coupling or phonons, as the bare bands' conductivity masses, averaged over each edge's carriers at 300 K", "program": "The DFT code and BoltzTraP2 26.3.1"}, "notes": ["A carrier's mass is the harmonic mean over directions.", "The distance to the next band is the least at one k-point, among the states within 0.1 eV of the edge.", "The masses are averaged over magnetic domains.", "A density-of-states mass is that of one band with both spins which would hold as many carriers.", "Spin–orbit coupling on its heavy atoms can change the masses markedly.", "The moments are held in their order, which a real crystal may have lost at 300 K. Another order, even of nearly the same energy, can halve or double a heavy mass.", "Coordinates of k are in the reciprocal axes of the conventional cell.", "The remaining notes are on the crystal's structure and ground state.", "r²SCAN puts Eu's filled 4f levels too high, which narrows the gap of a compound of divalent Eu or closes it, and its volume can be 5% too small. It also binds trivalent Eu too weakly, by about 0.6 eV for each Eu atom beyond its usual error, in our test against measurement.", "Beside the open 4f shell of trivalent Ce, Eu or Yb, the gap in r²SCAN usually opens at the 4f levels, and was 4 to 8 times too narrow in our tests on five oxides.", "r²SCAN can choose the wrong magnetic order, or give one to a crystal that really has none."], "caution": "Some of these results are doubtful; see the notes after them.", "values": {"electron_mass_mₑ": 10, "electron_masses_by_direction_mₑ": {"in the ab plane": 11, "along c": 8.8}, "electron_density_of_states_mass_mₑ": 11, "effective_density_of_conduction_states_at_300_K_per_cm3": 8.9e+20, "conduction_bottom_at": "near k = (0.35, −0.17, 0.27)", "distance_to_the_next_conduction_band_of_its_spin_eV": 3.34, "distance_to_the_conduction_bottom_of_the_other_spin_eV": 3.25, "hole_mass_mₑ": 4.1, "hole_masses_by_direction_mₑ": {"in the ab plane": 4.2, "along c": 4.0}, "hole_density_of_states_mass_mₑ": 4.3, "effective_density_of_valence_states_at_300_K_per_cm3": 2.2e+20, "valence_top_at": "near k = (0.34, 0.31, 0.32)", "distance_to_the_next_valence_band_of_its_spin_eV": 0.05, "distance_to_the_valence_top_of_the_other_spin_eV": 0.33}, "structure": {"cell": {"a": 5.122, "c": 5.02}, "sites": [["Eu", "1a", 0, 0, 0], ["Ga", "1d", "1/3", "2/3", 0.5], ["Te", "1f", "2/3", "1/3", 0.5], ["O", "6l", 0.3704, 0.0081, 0.7149]], "relaxed_in": "r²SCAN", "starting_structure": "a calculated one, made by putting other elements into a structure from the Materials Project or the Crystallography Open Database and relaxing it with the learned potential PET-OMat"}, "ground_state": {"method": "r²SCAN", "program": "dft", "energy_above_hull_meV_per_atom": 0, "magnetic_order": "ferromagnetic"}, "notes_on_the_results": {"notes": ["HSE06 puts the valence top near k = (0.25, 0, 0), so the holes' masses may differ from these.", "The gap of these bands, 0.52 eV, is well under HSE06's, 3.26, so their edges may be other states than the real ones, or have other shapes.", "The remaining notes are on the crystal's structure and ground state.", "Its Eu has a moment of about 6 μB, which marks it as trivalent, or nearly so. The real trivalent ion has no moment in its ground state, since its orbital moment, which is left out here, cancels its spin. r²SCAN also puts its one empty majority-spin 4f level at or just above the Fermi level, which closes any real gap or makes it far too narrow.", "A distortion to a lower symmetry strains the crystal by up to 0.7% and shifts atoms by up to 0.01 Å, which is averaged out in the structure that is given."], "on_the_method": {"known_error": "We have no test on magnets or on bands as narrow as its electrons' and holes', whose masses depend strongly on the functional, and whose real carriers often hop as small polarons."}}, "run_times": {"this_property": ["r²SCAN single point with band energies, 6 runs (9 atoms, 360 k-points, spin-polarised): from 21 s (bands at 2 k-points) to 76 s (bands at 320 k-points) on 16 vCPUs (Intel Xeon), summing to 4.5 min.", "BoltzTraP2, band interpolation and Boltzmann transport (9 atoms, 7 bands, 435 irreducible k-points): 9 s on 4 vCPUs (AMD EPYC).", "Together these used 73 vCPU-minutes."]}}